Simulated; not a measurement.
{"formula": "SrNi3", "space_group": "Pmmn", "property": "relaxed structure and formation energy", "method": {"name": "r²SCAN", "program": "dft", "known_error": "On magnetic metals in our tests, it missed measured formation enthalpies by 0.08 eV per atom and volumes by 2% on average. Its competing phases and elements may have used any of our builds. Put on one zero, their energies agreed within 0.13 meV per atom in nine of ten, but about one magnetic run in fifty ended in another state."}, "notes": ["A learned potential took the relaxation's first steps, and DFT finished it. No distortion of lower symmetry was looked for, except any that an order of spins or orbitals brings, so the crystal may be unstable against one.", "The hull is built from a list of measured and predicted phases of these elements, in the same method. Most of those were relaxed by a learned potential and then loosely by DFT, which in a few left the potential's cell as it was.", "In our tests the cohesive energies of 22 transition metals missed by 0.4 eV per atom on average, and a compound carries its elements' errors in proportion.", "The states at the Fermi level are averaged over about 0.1 eV.", "A label such as Ni1 counts that element's sites, in the structure's order.", "r²SCAN can give a metal moments that are too large, or that the real one lacks, and can choose the wrong order."], "caution": "Some of these results are doubtful; see the notes after them.", "values": {"formation_energy_eV_per_atom": 0.003, "energy_above_hull_meV_per_atom": 33, "cohesive_energy_eV_per_atom": 3.94, "band_gap_eV": 0.0, "states_at_fermi_level_per_eV_per_atom": 0.68, "unenhanced_sommerfeld_coefficient_mJ_per_K2_per_mol_of_atoms": 1.6, "density_g_per_cm3": 6.02, "volume_Å3_per_atom": 18.19, "magnetic_order": "ferromagnetic", "kind_of_order_is_decided_in_this_method": false, "net_moment_μB_per_formula_unit": 1.19, "dimensions_of_bonding": 3, "is_polar": false, "nearest_neighbours_Å": {"Ni–Ni": 2.32, "Sr–Ni": 2.91}, "neighbours": {"Sr": "12 Ni at 2.91 to 3.43 Å", "Ni1": "6 Ni (2 at 2.32 and 4 at 2.35 Å) and 4 Sr (2 at 3.36 and 2 at 3.43 Å)", "Ni2": "6 Ni at 2.32 to 2.45 Å and 4 Sr (1 at 2.91, 1 at 3.09 and 2 at 3.35 Å)"}, "lowest_mixture_of_other_formulas": [{"formula": "Sr2Ni3", "space_group": "P-3m1", "share_of_atoms": 0.625, "formation_energy_eV_per_atom": -0.048, "structure_is_from": "OQMD"}, {"formula": "Ni", "share_of_atoms": 0.375}], "energy_above_that_mixture_meV_per_atom": 33}, "structure": {"origin_choice": 2, "cell": {"a": 4.011, "b": 6.628, "c": 5.474}, "sites": [["Sr", "2a", 0.25, 0.25, 0.1053], ["Ni", "2b", 0.25, 0.75, 0.402], ["Ni", "4e", 0.25, 0.0652, 0.5871]], "relaxed_in": "r²SCAN", "before_relaxation": {"source": "a calculated one from the Alexandria database", "space_group": "Pmmn", "origin_choice": 2, "cell": {"a": 4.075, "b": 6.607, "c": 5.498}, "sites": [["Sr", "2a", 0.25, 0.25, 0.1091], ["Ni", "2b", 0.25, 0.75, 0.3923], ["Ni", "4e", 0.25, 0.0657, 0.5905]]}}, "notes_on_the_results": {"notes": ["Another state ties with parallel spins, which are shown by convention.", "The formation energy is relative to fcc Sr (ferromagnetic in r²SCAN, unlike the real metal; the moments lower that metal by about 8 meV per Sr atom) and ferromagnetic fcc Ni.", "Another structure of this formula, one from Alexandria in space group P6_3/mmc, lies 6 meV per atom below the crystal. That structure has a formation energy of −0.003 eV per atom and 18.2 Å³ per atom, and is listed with 8 atoms in its primitive cell. On its own mesh of k-points, that structure's gap is zero in r²SCAN.", "The magnetic order is undecided, since the lowest states are too close to rank with confidence."]}, "run_times": {"relaxation_and_ground_state": ["The learned potential PET-OMat, first guess at the structure, which DFT may not use (8 atoms): 16 s on 4 vCPUs (Intel Xeon).", "r²SCAN single point, 16 runs (8 atoms): from 14 s (224 k-points, light settings) to 1.7 min (224 k-points, spin-polarised, light settings) on 4 vCPUs (Intel Xeon), summing to 13 min.", "r²SCAN single point, 16 runs (spin-polarised): from 8 s (8 atoms, 600 k-points) to 60 s (16 atoms, 288 k-points) on 16 vCPUs, summing to 5.9 min.", "r²SCAN relaxation, 2 runs (8 atoms, spin-polarised): 34 s (280 k-points, 5 steps) and 35 s (600 k-points, 4 steps) on 16 vCPUs (Intel Xeon).", "r²SCAN single point, 2 runs (8 atoms, 224 k-points, spin-polarised, light settings): 7.2 to 8.8 min each on 4 vCPUs (Intel Xeon).", "r²SCAN single point with band energies (8 atoms, 576 k-points, bands at 270 k-points, spin-polarised): 15 s on 16 vCPUs (AMD EPYC).", "Together these used 3.9 vCPU-hours."]}}